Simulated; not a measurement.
{"step": "HfBr4* + Si* → HfBr3* + SiBr*", "face": "HfSi(210)", "about": "Part of a network of reactions for the thermal atomic layer deposition of HfSi on itself. The slab was cut from the crystal at rev-vdW-DF2's lattice (a = 6.878, b = 3.778, c = 5.234 Å), and is 6.0 Å thick, with its lowest 42% of atoms held and Si outermost. In rev-vdW-DF2 it had the lowest surface energy of 39 endings of 9 low-index faces that aren't polar, each in its smallest cell, at chemical potentials midway between those of the film's equilibria with its two neighbouring solids. In rev-vdW-DF2's tests of this slab with Cl, CO and an adatom, a finer k-mesh than the energies' moved an energy of adsorption by up to 0.004 eV (0.2%), a wider cell (where the site was the same) by 0.009 eV (0.5%), and more held layers by 0.07 eV (4.1%), where the percentages are of those energies' mean size.", "method": "Plane-wave PAW DFT in our DFT code. rev-vdW-DF2 made the structures and vibrations, from starts that learned potentials proposed, and r²SCAN+rVV10, optB88-vdW and RPBE are single points on those structures. optB88-vdW is close kin to rev-vdW-DF2, so their agreement shows little, and RPBE has no dispersion, so it binds large fragments too weakly. A star marks what is adsorbed. Each fragment is alone in its cell on a clean face, where a film that grows is crowded and rough. Energies are electronic, with no zero-point energy unless they say so. The slab is Hf24Si24, with its lowest 20 atoms held, in a cell of 1.07 nm² by 22.5 Å, with a dipole correction. Its k-mesh is 2×2 shifted for structures and 3×3 for energies, which are extrapolated from a Gaussian smearing of 0.2 eV. Each energy had a search for lower electronic states. rev-vdW-DF2's also tested for a magnet, and the other methods have spin only where it found one. Wavenumbers are with the slab held still, so by the reduced mass the stretch of a bond to one of its atoms is too low, by up to about half where that atom is much the lighter. Reactants and products are each at their lowest found, and apart, from runs that aren't among those timed here. For a metal complex that any cycle doses, a whole silane, H2, O2, O3 and N2O, that is only among the forms in which it lands from the gas. Atoms count as bonded within 1.22 times the sum of their covalent radii plus 0.1 Å, and hollows of different stacking aren't told apart.", "search": "The learned potential PET-MAD began 36 scans and 80 guesses with the bonds half made, and refined the lowest, which it also tried at 24 other places. Another learned potential climbed from 32 copies of the lowest tops. DFT tried 4 of the lowest paths, and a lower one may exist. Moves between sites and conformers are taken to be faster than the step. One calculator jumped between all these structures, which is the likely cause of any warning on its trajectory's energy.", "known_errors": ["Against 15 barriers of small molecules on Ru, Rh, Ir and NiAl, derived from measurements (three are those of functionals that match molecular beams, one of them RPBE), the mean absolute error was 0.41 eV (46% of the mean size) in rev-vdW-DF2, 0.50 (55%) in r²SCAN+rVV10, 0.35 (39%) in optB88-vdW and 0.16 (18%) in RPBE. On average rev-vdW-DF2 put the 7 from the gas 0.56 eV (77%) too low, the 5 splittings on the surface 0.29 eV (31%) too low and the 3 recombinations 0.28 eV (22%) too high. In rev-vdW-DF2, 29 differences between them of over 0.2 eV (0.87 on average) were 58% off, and 86% had the right sign. So rev-vdW-DF2 missed our pass mark (0.2 eV and 25%, with differences under 50% off and 85% right in sign). RPBE met it. Trends between faces are barely tested. No measured case had a halogen, a precursor or a large ligand, or was on Mo or a silicide.", "In all 26 whole reactions that were checked against tabulated enthalpies (of metal halides, carbonyls and RuO₄), all four methods put the way from the gaseous precursor to the film too far uphill, by a mean 1.6 to 1.9 eV a molecule (47% to 57% of the mean size). Their spread doesn't show this error, and how it's shared among the steps is unknown.", "A random 162 steps were searched again on PET-MAD alone, about three times as hard and from another seed. In rev-vdW-DF2 its top was over 0.1 eV lower (about 14% of a typical barrier) in 24, and that much higher in 11. Only 10 of the lower ones were converged saddles that lead to the products, and those were at most 0.5 eV lower.", "As a test of the program alone, VASP made r²SCAN+rVV10 single points on the same structures for 1099 steps of smaller fragments without spin. Its barriers differed from our DFT code's by a mean 0.004 eV (0.6% of their mean size), and by at most 0.03."], "outcome": "The top is a saddle that was converged on DFT's forces, with a negative curvature along its mode. DFT relaxations from its two sides gave the structures before and after it. Those could stop at 0.05 eV/Å, so either may be a shelf and no true minimum.", "top_above_the_reactants_eV": {"r²SCAN+rVV10": 1.42, "optB88-vdW": 1.33, "RPBE": 1.34}, "reaction_energy_eV": {"rev-vdW-DF2": 0.38, "r²SCAN+rVV10": 0.49, "optB88-vdW": 0.35, "RPBE": 0.34, "range": "0.15 eV, 38% of their mean size (0.14 eV without RPBE)", "signs": "agree"}, "rates": {"about": "By transition-state theory, at kT/h over the highest in free energy of the top and the two sides, with no tunnelling, diffusion or count of equivalent paths. Where two fragments meet, a constant is per site, and is to be multiplied by both coverages. The adsorbate's atoms vibrate harmonically on a rigid slab, with imaginary modes and those under 50 cm⁻¹ raised to that, which understates the entropy of what is loosely bound.", "°C": [200, 300, 400], "forward": {"rev-vdW-DF2_zero_point_change_to_the_top_eV": 0.0, "rev-vdW-DF2_prefactor_over_the_top_at_300_°C_per_s": "2.9e+12", "log10_rate_constant_per_s": {"rev-vdW-DF2": [-1.4, 1.0, 2.7], "r²SCAN+rVV10": [-2.7, 0.0, 1.8], "optB88-vdW": [-1.7, 0.8, 2.5], "RPBE": [-1.8, 0.7, 2.4], "range_without_RPBE": [1.0, 0.9]}}, "backward": {"rev-vdW-DF2_zero_point_change_to_the_top_eV": 0.0, "rev-vdW-DF2_prefactor_over_the_top_at_300_°C_per_s": "9.1e+11", "log10_rate_constant_per_s": {"rev-vdW-DF2": [2.1, 3.8, 5.0], "r²SCAN+rVV10": [2.0, 3.8, 5.0], "optB88-vdW": [1.5, 3.3, 4.6], "RPBE": [3.2, 4.5], "range_without_RPBE": [0.6, 0.5, 0.4]}}}, "in_rev-vdW-DF2": {"apart": {"HfBr4*": "Hf to 3 Hf and 2 Si; Br to 1 Hf (×3)", "Si*": "Si to 3 Hf and 2 Si", "HfBr3*": "Hf to 3 Hf and 2 Si; Br to 1 Hf (×3)", "SiBr*": "Si to 2 Hf and 1 Si; Br to 1 Hf"}, "along_the_path": {"before": {"eV_against_the_top_on_the_structures_mesh": -1.38, "parting_Hf1–Br2_Å": 2.52, "forming_Br2–Si6_Å": 4.13, "bonded": "Hf to 3 Hf and 2 Si; Br to 1 Hf (×3); Si to 3 Hf and 2 Si"}, "top": {"eV_against_the_top_on_the_structures_mesh": 0.0, "parting_Hf1–Br2_Å": 3.77, "forming_Br2–Si6_Å": 2.33, "bonded": "Hf to 3 Hf and 2 Si; Br to 1 Hf (×3); Si to 2 Hf and 2 Si"}, "after": {"eV_against_the_top_on_the_structures_mesh": -0.64, "parting_Hf1–Br2_Å": 5.44, "forming_Br2–Si6_Å": 2.76, "bonded": "Hf to 3 Hf and 2 Si; Br to 1 Hf (×4); Si to 3 Hf and 1 Si"}}, "at_the_top": {"bonds_to_the_slab_Å": {"Hf1–Si(s)": [2.59, 2.94], "Hf1–Hf(s)": [3.25, 3.32, 3.39], "Br3–Hf(s)": [2.79], "Br4–Hf(s)": [2.87], "Br5–Hf(s)": [2.73], "Si6–Hf(s)": [2.61, 2.61], "Si6–Si(s)": [2.64, 2.84]}, "own_bonds_Å": {"Hf1–Br3": 2.65, "Hf1–Br4": 2.63, "Hf1–Br5": 2.64, "Br2–Si6": 2.33}, "bader_charge_e": -0.75, "bader_charges_e": {"Hf1": 1.6, "Br2": -0.62, "Br3": -0.61, "Br4": -0.6, "Br5": -0.61, "Si6": 0.09}, "work_function_eV": {"clean": 4.4, "with_it": 4.68}, "d_band_centre_of_the_bonded_atoms_when_clean_eV": 1.41, "largest_move_of_a_slab_atom_Å": 0.24, "wavenumbers_cm-1": "37i 27 38 53 62 80 91 100 104 106 111 120 131 164 183 193 212 390", "structure_Å": "Hf1 0.00 0.00 1.63; Br2 -2.25 -2.54 3.26; Br3 -0.99 2.31 2.45; Br4 2.32 1.13 2.15; Br5 1.29 -2.18 2.39; Si6 -2.24 -3.73 1.27; Si(s) -0.15 -0.21 -0.95; Hf(s) 2.20 1.06 -0.72; Hf(s) -0.81 2.46 -0.33; Hf(s) 1.54 -2.20 -0.33; Si(s) -2.43 0.25 -0.01; Si(s) -4.16 -3.61 -0.81; Hf(s) -1.74 -2.36 -0.90; Hf(s) -2.38 -5.75 -0.38; Si(s) -0.06 -4.45 -0.05"}}, "run_times": ["a search for a fragment's poses with the learned potential PET-MAD (53 atoms): 416 s on 16 vCPUs (Intel Xeon).", "a search for a step's saddles with the learned potential PET-MAD (54 atoms): 1,396 s on 16 vCPUs (Intel Xeon).", "rev-vdW-DF2 search for a saddle and its ends in our DFT code, with the learned potential PET-MAD choosing the steps, 2 runs (54 atoms): 624 to 1,181 s each on 16 vCPUs (AMD EPYC, Intel Xeon).", "rev-vdW-DF2 relaxation of a slab in our DFT code (48 atoms): 69 s on 16 vCPUs (Intel Xeon).", "rev-vdW-DF2 single point on a slab in our DFT code, with a search for lower electronic states, 3 runs (48 to 54 atoms): 25 to 542 s each on 16 vCPUs (Intel Xeon).", "r²SCAN+rVV10 single point on a slab in our DFT code, with a search for lower electronic states, 2 runs (48 to 54 atoms): 90 to 93 s each on 16 vCPUs (AMD EPYC).", "optB88-vdW single point on a slab in our DFT code, with a search for lower electronic states, 2 runs (48 to 54 atoms): 50 to 166 s each on 16 vCPUs (AMD EPYC, Intel Xeon).", "RPBE single point on a slab in our DFT code, with a search for lower electronic states, 2 runs (48 to 54 atoms): 24 to 32 s each on 16 vCPUs (AMD EPYC).", "searches for saddles and their ends with a learned potential, and not DFT (54 atoms): 21 s on one shared H100.", "rev-vdW-DF2 force constants of an adsorbate by finite differences in our DFT code (54 atoms): 389 s on 16 vCPUs (AMD EPYC)."]}